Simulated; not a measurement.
{"formula": "Hf2ON2", "space_group": "P1", "property": "band gap", "method": {"name": "HSE06, without phonons or spin–orbit coupling, but for the values that name the coupling", "program": "dft", "known_error": "In our tests on 150 semiconductors to which it gave 1 to 4 eV, HSE06 missed the measured gap by 0.3 eV on average, and was up to about 1 eV too narrow in ionic ones."}, "notes": ["HSE06's band edges were sought on its k-mesh, at points where the ground state's bands lie at or near their edges, and where its own levels pointed to a narrower gap. So a place that symmetry doesn't fix is usually taken from those bands, and is only rough.", "The change that spin–orbit coupling makes to the gap is from HSE06 made self-consistent with it.", "Coordinates of k are in the reciprocal axes of the conventional cell."], "structure": {"cell": {"a": 8.697, "b": 8.698, "c": 8.706, "alpha": 109.46, "beta": 109.44, "gamma": 109.44}, "sites": [["Hf", "1a", 0, 0, 0], ["Hf", "1a", 0.0024, 0.499, 0.4997], ["Hf", "1a", 0.046, 0.751, 0.2191], ["Hf", "1a", 0.2244, 0.9703, 0.6752], ["Hf", "1a", 0.2481, 0.7062, 0.9663], ["Hf", "1a", 0.2677, 0.233, 0.4878], ["Hf", "1a", 0.2856, 0.4671, 0.2504], ["Hf", "1a", 0.4765, 0.6824, 0.7277], ["Hf", "1a", 0.5059, 0.9309, 0.4324], ["Hf", "1a", 0.5115, 0.4409, 0.9394], ["Hf", "1a", 0.55, 0.2652, 0.2307], ["Hf", "1a", 0.7222, 0.9687, 0.1861], ["Hf", "1a", 0.758, 0.7123, 0.4596], ["Hf", "1a", 0.7695, 0.224, 0.9807], ["Hf", "1a", 0.7974, 0.478, 0.7624], ["Hf", "1a", 0.977, 0.1885, 0.7184], ["O", "1a", 0.2726, 0.7725, 0.7501], ["O", "1a", 0.2906, 0.1996, 0.2319], ["O", "1a", 0.4834, 0.1662, 0.934], ["O", "1a", 0.4826, 0.9946, 0.2104], ["O", "1a", 0.5342, 0.7387, 0.5207], ["O", "1a", 0.7101, 0.1833, 0.6989], ["O", "1a", 0.9864, 0.9847, 0.2427], ["O", "1a", 0.9951, 0.9436, 0.7436], ["N", "1a", 0.0218, 0.7576, 0.9603], ["N", "1a", 0.0308, 0.4467, 0.7323], ["N", "1a", 0.0325, 0.263, 0.0029], ["N", "1a", 0.2148, 0.4504, 0.4589], ["N", "1a", 0.2243, 0.2264, 0.7104], ["N", "1a", 0.2522, 0.677, 0.2006], ["N", "1a", 0.3097, 0.9976, 0.4844], ["N", "1a", 0.4955, 0.6884, 0.9836], ["N", "1a", 0.5168, 0.488, 0.1991], ["N", "1a", 0.5309, 0.4601, 0.698], ["N", "1a", 0.7259, 0.9446, 0.9208], ["N", "1a", 0.7415, 0.4806, 0.5045], ["N", "1a", 0.7696, 0.9604, 0.4373], ["N", "1a", 0.7922, 0.4895, 0.0181], ["N", "1a", 0.7971, 0.2505, 0.2408], ["N", "1a", 0.988, 0.7128, 0.4304]], "relaxed_in": "r²SCAN", "starting_structure": "a calculated one from the Materials Project"}, "values": {"band_gap_eV": 3.13, "gap_type": "indirect", "valence_top_at": "near k = (0.29, 0.41, −0.32)", "conduction_bottom_at": "Γ", "least_direct_gap_eV": 3.27, "least_direct_gap_at": "Γ", "band_gap_with_spin_orbit_eV": 3.11, "least_direct_gap_with_spin_orbit_eV": 3.26}, "ground_state": {"method": "r²SCAN", "program": "dft", "energy_above_hull_meV_per_atom": 1, "band_gap_eV": 2.4, "band_gap_with_spin_orbit_eV": 2.38, "magnetic_order": "none"}, "run_times": {"this_property": ["HSE06 single point with band energies (40 atoms, 3×3×3 k-mesh, bands at 8 k-points): 2.0 min on 32 vCPUs (AMD EPYC).", "HSE06 single point with band energies (40 atoms, 8 k-points, bands at 1 k-point): 67 s on 16 vCPUs (AMD EPYC).", "HSE06+SOC single point with band energies (40 atoms, 8 k-points, bands at 1 k-point): 6.2 min on 32 vCPUs (AMD EPYC).", "Together these used 4.7 vCPU-hours."]}}